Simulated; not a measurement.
{"series": "A free film of β (C2/m) Ga2O3 with (001) faces, 6 layers of cations thick, in a 2×1 cell, at its crystal's own lattice, with n × (NH3 taken up) on each face of the cell", "what_changes": "the number n", "about": "These values are gathered from the members' own records, and the series may have further members that aren't given here. A pair of members is compared in the methods that have both. The methods disagree on it if two put it in opposite orders, each by more than any stated margin, and it's otherwise too close to tell if one is within that margin. Signs are counted likewise. A percentage is null where the mean size is within the margin. Agreement between methods doesn't show that they're right.", "quantities": [{"quantity": "the mean surface energy of its two faces, against free NH3 at 0 K, in J/m²", "methods_and_checks": ["Single points, in VASP unless another code is named, on r²SCAN+rVV10 structures that the learned potential PET-MAD searched, at 0 K with static nuclei. One-shot HSE06 is HSE06's energy and levels on r²SCAN+rVV10's orbitals, without self-consistency. r²SCAN+rVV10's adsorption energies of water, with no vibrations, against 10 heats measured on oxides' powders: 39% off on average (our mark is 25%), and 10 are too large in size; the changes between them are 59% off (mark 50%), and 26 of 33 go the right way. This missed our marks. r²SCAN+rVV10's adsorption energies of water and ammonia, with no vibrations, against 6 from thermal desorption off single faces of TiO2 and MgO: 24% off on average (our mark is 25%), and 5 are too large in size; the changes between them are 40% off (mark 50%), and 6 of 6 go the right way. This met our marks. r²SCAN+rVV10's surface energies with water, against 7 measured on powders: 62% off on average (our mark is 25%), and 0 are too large in size; the changes between them are 92% off (mark 50%), and 13 of 17 go the right way. This missed our marks. A search with twice the effort, from another seed, found a lower form, by over 0.02 J/m², in 3 of 34 films with an ending or moved ions that keep their phase. The largest gain was 0.09 J/m², or 8% of their mean surface energy. The records give the forms so found, but a film with no such start may have missed as much."], "members": [{"member": "n = 1", "note": "It lies on another cut of the crystal than the one that breaks the fewest bonds, on which it ended higher or left its phase. Like films may lie on either cut, and a difference between them can be mainly due to that.", "r²SCAN+rVV10": 0.693, "r²SCAN": 0.541, "PBEsol": 0.389, "LDA": 0.375, "one-shot HSE06": 0.438}, {"member": "n = 2", "note": "The bare film that its change counts from lies on another cut of the crystal, so that change includes rearranging the film from one cut to the other.", "r²SCAN+rVV10": 0.216, "r²SCAN": 0.159, "PBEsol": 0.03, "LDA": -0.15, "one-shot HSE06": 0.153}], "agreement": {"margin": 0.02, "all methods": {"on_each_member's_sign": {"agree": 1, "disagree": 1}, "on_each_pair's_order": {"agree": 1, "disagree": 0}}, "r²SCAN against r²SCAN+rVV10": {"on_each_member's_sign": {"agree": 2, "disagree": 0}, "on_each_pair's_order": {"agree": 1, "disagree": 0}, "mean_difference": -0.104, "mean_absolute_difference_as_percent_of_the_mean_size": 23.0, "mean_absolute_difference_in_changes_between_members_as_percent_of_their_mean_size": 19.9}, "PBEsol against r²SCAN+rVV10": {"on_each_member's_sign": {"agree": 2, "disagree": 0}, "on_each_pair's_order": {"agree": 1, "disagree": 0}, "mean_difference": -0.245, "mean_absolute_difference_as_percent_of_the_mean_size": 53.9, "mean_absolute_difference_in_changes_between_members_as_percent_of_their_mean_size": 24.7}, "LDA against r²SCAN+rVV10": {"on_each_member's_sign": {"agree": 1, "disagree": 1}, "on_each_pair's_order": {"agree": 1, "disagree": 0}, "mean_difference": -0.342, "mean_absolute_difference_as_percent_of_the_mean_size": 75.2, "mean_absolute_difference_in_changes_between_members_as_percent_of_their_mean_size": 10.1}, "one-shot HSE06 against r²SCAN+rVV10": {"on_each_member's_sign": {"agree": 2, "disagree": 0}, "on_each_pair's_order": {"agree": 1, "disagree": 0}, "mean_difference": -0.159, "mean_absolute_difference_as_percent_of_the_mean_size": 35.0, "mean_absolute_difference_in_changes_between_members_as_percent_of_their_mean_size": 40.3}}}, {"quantity": "the film's energy over the compound's usual crystal, against free NH3 at 0 K, in meV per cation", "methods_and_checks": ["Single points, in VASP unless another code is named, on r²SCAN+rVV10 structures that the learned potential PET-MAD searched, at 0 K with static nuclei. One-shot HSE06 is HSE06's energy and levels on r²SCAN+rVV10's orbitals, without self-consistency. r²SCAN+rVV10's adsorption energies of water, with no vibrations, against 10 heats measured on oxides' powders: 39% off on average (our mark is 25%), and 10 are too large in size; the changes between them are 59% off (mark 50%), and 26 of 33 go the right way. This missed our marks. r²SCAN+rVV10's adsorption energies of water and ammonia, with no vibrations, against 6 from thermal desorption off single faces of TiO2 and MgO: 24% off on average (our mark is 25%), and 5 are too large in size; the changes between them are 40% off (mark 50%), and 6 of 6 go the right way. This met our marks. r²SCAN+rVV10's surface energies with water, against 7 measured on powders: 62% off on average (our mark is 25%), and 0 are too large in size; the changes between them are 92% off (mark 50%), and 13 of 17 go the right way. This missed our marks. A search with twice the effort, from another seed, found a lower form, by over 0.02 J/m², in 3 of 34 films with an ending or moved ions that keep their phase. The largest gain was 0.09 J/m², or 8% of their mean surface energy. The records give the forms so found, but a film with no such start may have missed as much."], "members": [{"member": "n = 1", "note": "It lies on another cut of the crystal than the one that breaks the fewest bonds, on which it ended higher or left its phase. Like films may lie on either cut, and a difference between them can be mainly due to that.", "r²SCAN+rVV10": 134.4, "r²SCAN": 104.8, "PBEsol": 75.4, "LDA": 72.6, "one-shot HSE06": 84.8}, {"member": "n = 2", "note": "The bare film that its change counts from lies on another cut of the crystal, so that change includes rearranging the film from one cut to the other.", "r²SCAN+rVV10": 41.9, "r²SCAN": 30.8, "PBEsol": 5.9, "LDA": -29.0, "one-shot HSE06": 29.7}], "agreement": {"margin": 3.0, "all methods": {"on_each_member's_sign": {"agree": 1, "disagree": 1}, "on_each_pair's_order": {"agree": 1, "disagree": 0}}, "r²SCAN against r²SCAN+rVV10": {"on_each_member's_sign": {"agree": 2, "disagree": 0}, "on_each_pair's_order": {"agree": 1, "disagree": 0}, "mean_difference": -20.4, "mean_absolute_difference_as_percent_of_the_mean_size": 23.1, "mean_absolute_difference_in_changes_between_members_as_percent_of_their_mean_size": 20.0}, "PBEsol against r²SCAN+rVV10": {"on_each_member's_sign": {"agree": 2, "disagree": 0}, "on_each_pair's_order": {"agree": 1, "disagree": 0}, "mean_difference": -47.5, "mean_absolute_difference_as_percent_of_the_mean_size": 53.9, "mean_absolute_difference_in_changes_between_members_as_percent_of_their_mean_size": 24.9}, "LDA against r²SCAN+rVV10": {"on_each_member's_sign": {"agree": 1, "disagree": 1}, "on_each_pair's_order": {"agree": 1, "disagree": 0}, "mean_difference": -66.4, "mean_absolute_difference_as_percent_of_the_mean_size": 75.3, "mean_absolute_difference_in_changes_between_members_as_percent_of_their_mean_size": 9.8}, "one-shot HSE06 against r²SCAN+rVV10": {"on_each_member's_sign": {"agree": 2, "disagree": 0}, "on_each_pair's_order": {"agree": 1, "disagree": 0}, "mean_difference": -30.9, "mean_absolute_difference_as_percent_of_the_mean_size": 35.1, "mean_absolute_difference_in_changes_between_members_as_percent_of_their_mean_size": 40.4}}}, {"quantity": "the film's gap, in eV", "methods_and_checks": ["Single points, in VASP unless another code is named, on r²SCAN+rVV10 structures that the learned potential PET-MAD searched, at 0 K with static nuclei. One-shot HSE06 is HSE06's energy and levels on r²SCAN+rVV10's orbitals, without self-consistency. The crystals' ionisation energies in HSE06, one-shot or self-consistent, against 9 from photoemission on oxides and GaN: 7% off on average (our mark is 10%), and 3 are too large in size; the changes between them are 71% off (mark 50%), and 24 of 27 go the right way. This missed our marks. A search with twice the effort, from another seed, found a lower form, by over 0.02 J/m², in 3 of 34 films with an ending or moved ions that keep their phase. The largest gain was 0.09 J/m², or 8% of their mean surface energy. The records give the forms so found, but a film with no such start may have missed as much. With hydrogen on the faces, the levels depend on which of several nearly tied arrangements is lowest. In 33 of our first 94 watered films with several forms, those within 0.1 eV of each other differed by over 0.5 eV in the vacuum's step, and by up to 1.9 eV, or 30% of an ionisation energy. One-shot gaps are wider than self-consistent ones by 10% in TiO2, 32% in CeO2, and within 5% of them in our other compounds that had both."], "members": [{"member": "n = 1", "note": "It lies on another cut of the crystal than the one that breaks the fewest bonds, on which it ended higher or left its phase. Like films may lie on either cut, and a difference between them can be mainly due to that.", "r²SCAN+rVV10": 2.71, "one-shot HSE06": 3.84}, {"member": "n = 2", "note": "The bare film that its change counts from lies on another cut of the crystal, so that change includes rearranging the film from one cut to the other.", "r²SCAN+rVV10": 3.14, "one-shot HSE06": 4.23}], "agreement": {"margin": 0.05, "one-shot HSE06 against r²SCAN+rVV10": {"on_each_member's_sign": {"agree": 2, "disagree": 0}, "on_each_pair's_order": {"agree": 1, "disagree": 0}, "mean_difference": 1.11, "mean_absolute_difference_as_percent_of_the_mean_size": 37.9, "mean_absolute_difference_in_changes_between_members_as_percent_of_their_mean_size": 9.3}}}, {"quantity": "the crystal's ionisation energy through the film's faces, as their mean, in eV", "methods_and_checks": ["Single points, in VASP unless another code is named, on r²SCAN+rVV10 structures that the learned potential PET-MAD searched, at 0 K with static nuclei. One-shot HSE06 is HSE06's energy and levels on r²SCAN+rVV10's orbitals, without self-consistency. The crystals' ionisation energies in HSE06, one-shot or self-consistent, against 9 from photoemission on oxides and GaN: 7% off on average (our mark is 10%), and 3 are too large in size; the changes between them are 71% off (mark 50%), and 24 of 27 go the right way. This missed our marks. A search with twice the effort, from another seed, found a lower form, by over 0.02 J/m², in 3 of 34 films with an ending or moved ions that keep their phase. The largest gain was 0.09 J/m², or 8% of their mean surface energy. The records give the forms so found, but a film with no such start may have missed as much. With hydrogen on the faces, the levels depend on which of several nearly tied arrangements is lowest. In 33 of our first 94 watered films with several forms, those within 0.1 eV of each other differed by over 0.5 eV in the vacuum's step, and by up to 1.9 eV, or 30% of an ionisation energy. One-shot gaps are wider than self-consistent ones by 10% in TiO2, 32% in CeO2, and within 5% of them in our other compounds that had both."], "members": [{"member": "n = 1", "note": "It lies on another cut of the crystal than the one that breaks the fewest bonds, on which it ended higher or left its phase. Like films may lie on either cut, and a difference between them can be mainly due to that.", "r²SCAN+rVV10": 6.7, "one-shot HSE06": 7.55}, {"member": "n = 2", "note": "The bare film that its change counts from lies on another cut of the crystal, so that change includes rearranging the film from one cut to the other.", "r²SCAN+rVV10": 6.53, "one-shot HSE06": 7.37}], "agreement": {"margin": 0.05, "one-shot HSE06 against r²SCAN+rVV10": {"on_each_member's_sign": {"agree": 2, "disagree": 0}, "on_each_pair's_order": {"agree": 1, "disagree": 0}, "mean_difference": 0.845, "mean_absolute_difference_as_percent_of_the_mean_size": 12.8, "mean_absolute_difference_in_changes_between_members_as_percent_of_their_mean_size": 5.9}}}, {"quantity": "the energy of the change from the bare film, against free NH3 at 0 K, in eV for each (NH3 taken up)", "methods_and_checks": ["Single points, in VASP unless another code is named, on r²SCAN+rVV10 structures that the learned potential PET-MAD searched, at 0 K with static nuclei. One-shot HSE06 is HSE06's energy and levels on r²SCAN+rVV10's orbitals, without self-consistency. r²SCAN+rVV10's adsorption energies of water, with no vibrations, against 10 heats measured on oxides' powders: 39% off on average (our mark is 25%), and 10 are too large in size; the changes between them are 59% off (mark 50%), and 26 of 33 go the right way. This missed our marks. r²SCAN+rVV10's adsorption energies of water and ammonia, with no vibrations, against 6 from thermal desorption off single faces of TiO2 and MgO: 24% off on average (our mark is 25%), and 5 are too large in size; the changes between them are 40% off (mark 50%), and 6 of 6 go the right way. This met our marks. r²SCAN+rVV10's surface energies with water, against 7 measured on powders: 62% off on average (our mark is 25%), and 0 are too large in size; the changes between them are 92% off (mark 50%), and 13 of 17 go the right way. This missed our marks. A search with twice the effort, from another seed, found a lower form, by over 0.02 J/m², in 3 of 34 films with an ending or moved ions that keep their phase. The largest gain was 0.09 J/m², or 8% of their mean surface energy. The records give the forms so found, but a film with no such start may have missed as much."], "members": [{"member": "n = 1", "note": "It lies on another cut of the crystal than the one that breaks the fewest bonds, on which it ended higher or left its phase. Like films may lie on either cut, and a difference between them can be mainly due to that.", "r²SCAN+rVV10": -2.093, "r²SCAN": -1.904, "PBEsol": -1.959, "LDA": -2.495, "one-shot HSE06": -1.699}, {"member": "n = 2", "note": "The bare film that its change counts from lies on another cut of the crystal, so that change includes rearranging the film from one cut to the other.", "r²SCAN+rVV10": -1.601, "r²SCAN": -1.396, "PBEsol": -1.396, "LDA": -1.857, "one-shot HSE06": -1.18}], "agreement": {"margin": 0.03, "all methods": {"on_each_member's_sign": {"agree": 2, "disagree": 0}, "on_each_pair's_order": {"agree": 1, "disagree": 0}}, "r²SCAN against r²SCAN+rVV10": {"on_each_member's_sign": {"agree": 2, "disagree": 0}, "on_each_pair's_order": {"agree": 1, "disagree": 0}, "mean_difference": 0.197, "mean_absolute_difference_as_percent_of_the_mean_size": 10.7, "mean_absolute_difference_in_changes_between_members_as_percent_of_their_mean_size": 3.3}, "PBEsol against r²SCAN+rVV10": {"on_each_member's_sign": {"agree": 2, "disagree": 0}, "on_each_pair's_order": {"agree": 1, "disagree": 0}, "mean_difference": 0.169, "mean_absolute_difference_as_percent_of_the_mean_size": 9.2, "mean_absolute_difference_in_changes_between_members_as_percent_of_their_mean_size": 14.4}, "LDA against r²SCAN+rVV10": {"on_each_member's_sign": {"agree": 2, "disagree": 0}, "on_each_pair's_order": {"agree": 1, "disagree": 0}, "mean_difference": -0.329, "mean_absolute_difference_as_percent_of_the_mean_size": 17.8, "mean_absolute_difference_in_changes_between_members_as_percent_of_their_mean_size": 29.7}, "one-shot HSE06 against r²SCAN+rVV10": {"on_each_member's_sign": {"agree": 2, "disagree": 0}, "on_each_pair's_order": {"agree": 1, "disagree": 0}, "mean_difference": 0.407, "mean_absolute_difference_as_percent_of_the_mean_size": 22.1, "mean_absolute_difference_in_changes_between_members_as_percent_of_their_mean_size": 5.5}}}, {"quantity": "the mean surface stress, in N/m", "methods_and_checks": ["Single points, in VASP unless another code is named, on r²SCAN+rVV10 structures that the learned potential PET-MAD searched, at 0 K with static nuclei. One-shot HSE06 is HSE06's energy and levels on r²SCAN+rVV10's orbitals, without self-consistency. It hasn't been checked against measurements. A search with twice the effort, from another seed, found a lower form, by over 0.02 J/m², in 3 of 34 films with an ending or moved ions that keep their phase. The largest gain was 0.09 J/m², or 8% of their mean surface energy. The records give the forms so found, but a film with no such start may have missed as much."], "members": [{"member": "n = 1", "note": "It lies on another cut of the crystal than the one that breaks the fewest bonds, on which it ended higher or left its phase. Like films may lie on either cut, and a difference between them can be mainly due to that.", "r²SCAN+rVV10": -1.66}, {"member": "n = 2", "note": "The bare film that its change counts from lies on another cut of the crystal, so that change includes rearranging the film from one cut to the other.", "r²SCAN+rVV10": -1.54}]}]}